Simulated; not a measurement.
{"formula": "Sc6Ge2AsTe3", "space_group": "C2/m", "property": "electric field gradients and quadrupole couplings", "method": {"name": "r²SCAN", "program": "dft", "known_error": "In our tests on 74 crystals, 83 quadrupole couplings of various elements lay typically 10% from the measured ones, and within 25% four times in five, though small ones can be far off."}, "notes": ["The gradients are for atoms at rest. Vzz is the tensor's principal value of largest size. A coupling is the size of eQVzz/h, for the isotope's tabulated quadrupole moment Q (Stone, IAEA, INDC(NDS)-0833, 2021). A site's number counts its element's sites in the structure's order.", "Spin–orbit coupling is left out, which can move the gradients at and beside Te. In our tests it moved some heavy elements' by next to nothing, and Bi's in Bi₂Se₃ by over half."], "caution": "Some of these results are doubtful; see the notes after them.", "values": {"sites": {"Sc1": {"Vzz_1e21_V_per_m2": 1.0, "asymmetry": 0.27, "isotope": "45Sc", "quadrupole_coupling_size_MHz": 5.31, "highest_NQR_line_MHz": 1.13}, "Sc2": {"Vzz_1e21_V_per_m2": 0.28, "asymmetry": 0.06, "isotope": "45Sc", "quadrupole_coupling_size_MHz": 1.48, "highest_NQR_line_MHz": 0.317}, "Sc3": {"Vzz_1e21_V_per_m2": -0.99, "asymmetry": 0.15, "isotope": "45Sc", "quadrupole_coupling_size_MHz": 5.29, "highest_NQR_line_MHz": 1.13}, "Ge": {"Vzz_1e21_V_per_m2": 0.57, "asymmetry": 0.3, "isotope": "73Ge", "quadrupole_coupling_size_MHz": 2.71, "highest_NQR_line_MHz": 0.448}, "As": {"Vzz_1e21_V_per_m2": -0.27, "asymmetry": 0.91, "Vzz_axis": "at 72° to its shortest bond (to Sc)", "isotope": "75As", "quadrupole_coupling_size_MHz": 2.01, "highest_NQR_line_MHz": 1.13}, "Te1": {"Vzz_1e21_V_per_m2": 3.22, "asymmetry": 0.38}, "Te2": {"Vzz_1e21_V_per_m2": 2.99, "asymmetry": 0.17}}}, "structure": {"cell": {"a": 17.677, "b": 4.003, "c": 8.129, "beta": 104.43}, "sites": [["Sc", "4i", 0.1605, 0, 0.1038], ["Sc", "4i", 0.1741, 0, 0.5648], ["Sc", "4i", 0.4908, 0, 0.7662], ["Ge", "4i", 0.3335, 0, 0.6674], ["As", "2a", 0, 0, 0], ["Te", "2c", 0, 0, 0.5], ["Te", "4i", 0.3345, 0, 0.1662]], "relaxed_in": "r²SCAN", "starting_structure": "a calculated one from the Alexandria database"}, "ground_state": {"method": "r²SCAN", "program": "dft", "energy_above_hull_meV_per_atom": 12, "magnetic_order": "none"}, "notes_on_the_results": {"notes": ["At As, a coarser mesh of k-points changes the gradient by 14%.", "By Löwdin's projections, As's p orbital along the axis of Vzz holds 1.39 electrons, and the two across it 1.41 each on average. These counts move charge from anions to cations, so they compare only between sites with like neighbours, and to about 0.03 electron. In our tests an imbalance of under 0.2 electron followed the gradient poorly.", "At Sc1, Sc2, Sc3, Ge, Te1 and Te2, a coarser mesh of k-points may change the gradient by up to a quarter, or by 0.04 × 10²¹ V/m² where it is small.", "Where the asymmetry is near 1, Vzz's sign and axis say little."]}, "run_times": {"this_property": ["r²SCAN single point with electric field gradients, 2 runs (12 atoms): 14 s (288 k-points) and 24 s (756 k-points) on 16 vCPUs (AMD EPYC).", "r²SCAN single point (12 atoms, 288 k-points): 23 s on 16 vCPUs (AMD EPYC).", "Together these used 16 vCPU-minutes."]}}